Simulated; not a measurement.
{"formula": "BaCaCuGe3", "space_group": "Fmmm", "property": "orbital make-up of the electronic states", "method": {"name": "r²SCAN, with Löwdin's projections of the states", "program": "our DFT code", "known_error": "In our tests on 61 crystals, our DFT code and VASP agreed within 0.05 eV on a centre and 1 point on a share nine times in ten, but another choice of orbitals often changes a share by 10 to 60% of itself, and typically moves a centre by 0.1 eV, or by 0.3 for an early metal's d and 0.7 for a metal's p."}, "notes": ["Our DFT code projects the states on free atoms' orbitals, made orthogonal by Löwdin's method, and our own script averages over energy, so counts and shares are approximate.", "A shell's centre is the mean energy of the middle 80% of its filled states, over all its element's atoms, and its marks are the means around their 10% and 90% points. Its count includes its share of the bonds, so a formally empty shell has one too.", "Energies are from the Fermi level, and states are counted down to −12 eV, or −17 for Ba 5p, Ge 4s and Ge 4p. A shell may have gaps between its marks, so its centre is a mean and needn't be a level. Weight in a distant band can pull a mark far out, and the centre too.", "Densities of states are of both spins, and are converged to about 5%, except beside narrow peaks and in dips. Those at the Fermi level are averaged over about 0.1 eV, so beside a steep edge they take in its tail.", "The rest of the states lies in shells that aren't named, such as most elements' outer s, or in no orbital, as between the atoms. Most metals' empty p shells aren't projected on, so their neighbours' counts and shares take in part of that weight.", "The empty d shells of Ba and Ca are projected on for the shares, and not for the counts.", "The d shells of Ba and Ca are wide enough to take in part of the neighbours' states, so their weight at the Fermi level can be too high.", "These states are calculated without spin–orbit coupling, which would split Ba 5p."], "values": {"filled_shells": {"Ba 5p": {"electrons_per_atom": 6.0, "centre_eV": -13.58, "lower_mark_eV": -13.8, "upper_mark_eV": -12.4}, "Cu 3d": {"electrons_per_atom": 9.8, "centre_eV": -3.26, "lower_mark_eV": -3.9, "upper_mark_eV": -2.4}, "Ge 4s": {"electrons_per_atom": 1.5, "centre_eV": -8.77, "lower_mark_eV": -11.0, "upper_mark_eV": -4.3}, "Ge 4p": {"electrons_per_atom": 3.4, "centre_eV": -2.77, "lower_mark_eV": -7.2, "upper_mark_eV": -0.7}}, "states_at_the_fermi_level_per_eV_per_atom": 0.19, "mean_states_per_eV_per_atom_in_ranges_from_the_fermi_level": {"−1.5 to 0 eV": 0.37, "−0.3 to 0 eV": 0.16, "0 to 0.3 eV": 0.24, "0 to 1.5 eV": 0.35}, "shares_at_the_fermi_level_percent": {"Ge 4p": 44, "Ba 5d": 28, "Ca 3d": 13, "Cu 3d": 3, "Ge 4s": 2, "the rest": 10}, "states_at_the_fermi_level_per_eV_per_atom_of_its_element": {"Ba 5d": 0.32, "Ca 3d": 0.15, "Cu 3d": 0.033, "Ge 4s": 0.007, "Ge 4p": 0.17}}, "structure": {"cell": {"a": 8.405, "b": 9.382, "c": 14.767}, "sites": [["Ba", "8f", 0.25, 0.25, 0.25], ["Ca", "8h", 0, 0.2388, 0], ["Cu", "8i", 0, 0, 0.3338], ["Ge", "8i", 0, 0, 0.1642], ["Ge", "16n", 0.2389, 0, 0.4179]], "relaxed_in": "r²SCAN", "starting_structure": "a calculated one from the Open Quantum Materials Database"}, "ground_state": {"method": "r²SCAN", "program": "our DFT code", "energy_above_hull_meV_per_atom": 43, "magnetic_order": "none"}, "notes_on_the_results": {"notes": ["Within 1.5 eV of the Fermi level the density of states, per eV and atom and averaged over about 0.1 eV, is highest (0.73) at −0.75 eV. It stays above half of that from −0.97 to −0.38 eV. Within 1.5 eV of the Fermi level it is lowest (0.14) at −0.15 eV."]}, "run_times": {"this_property": ["Our DFT code, r²SCAN single point with density of states, 2 runs (12 atoms, 6×6×6 k-mesh, 12×12×12 k-mesh for the density of states): 77 to 84 s each on 16 vCPUs (Intel Xeon).", "Of these, the runs added for the analysis of the shells (methods run: r²SCAN) used 22 vCPU-minutes.", "Of these, the runs added for the analysis of the Fermi level (methods run: r²SCAN) used 21 vCPU-minutes.", "A calculation may also rest on runs that weren't added for it."]}}